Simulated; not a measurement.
{"formula": "TaNi3", "space_group": "P2_1/m", "property": "relaxed structure and ground state", "method": {"name": "B3LYP", "program": "dft", "in_general": "The crystal is relaxed with density functional theory in a plane-wave PAW code, using B3LYP, a hybrid functional that was fitted to molecules, with a fifth of exact exchange, with spin. DFT starts from a learned potential's guess (PET-MAD or PET-OMat) where that lies near the starting structure, and from the starting structure too where the guess goes far. A few collinear magnetic orders are tried wherever a moment survives, and the relaxation keeps the starting symmetry unless such an order lowers it. All this is at 0 K, for perfectly ordered crystals, without zero-point energy, spin–orbit coupling, a Hubbard U or long-range dispersion forces. Here r²SCAN relaxes each crystal first and searches its magnetic orders. B3LYP then relaxes it again on a coarser k-mesh, and its energy is corrected to the usual mesh by the change that r²SCAN shows between the two. In HSE06, where we tested it, that leaves an error of about 2 meV per atom in an insulator, and up to 20 in a metal. Where both functionals give a crystal no moments and a gap of over 0.15 eV, and r²SCAN shows that the coarser mesh displaces its structure, that is corrected in the same way.", "caveats": ["Elemental Ni's magnetic order and energy are in doubt, since its d orbitals have several states. In our tests in HSE06, a ferromagnet of lower symmetry lay 0.05 eV per atom below the cubic one that was compared."]}, "notes": ["B3LYP began from r²SCAN's result, and ran on a coarser k-mesh. Its energy is corrected to the usual mesh by the change that r²SCAN shows between the two, which in a metal leaves it uncertain by 5 to 20 meV per atom.", "Elemental Ni's magnetic order and energy are in doubt, since its d orbitals have several states. In our tests in HSE06, a ferromagnet of lower symmetry lay 0.05 eV per atom below the cubic one that was compared."], "structure": {"cell": {"a": 4.558, "b": 5.108, "c": 8.685, "beta": 100.92}, "sites": [["Ta", "2e", 0.1136, 0.25, 0.3774], ["Ta", "2e", 0.2904, 0.25, 0.8728], ["Ni", "2e", 0.6995, 0.25, 0.1282], ["Ni", "2e", 0.8751, 0.25, 0.6234], ["Ni", "4f", 0.2047, 0.0007, 0.1227], ["Ni", "4f", 0.3854, 0.502, 0.6266]], "relaxed_in": "B3LYP", "starting_structure": "a calculated one from the Materials Project", "before_relaxation": {"space_group": "P2_1/m", "cell": {"a": 4.5, "b": 5.078, "c": 8.564, "beta": 100.88}, "sites": [["Ta", "2e", 0.1125, 0.25, 0.3782], ["Ta", "2e", 0.2895, 0.25, 0.8725], ["Ni", "2e", 0.7021, 0.25, 0.1266], ["Ni", "2e", 0.8658, 0.25, 0.6238], ["Ni", "4f", 0.2058, 0.0013, 0.1232], ["Ni", "4f", 0.3859, 0.5026, 0.6267]]}}, "values": {"volume_Å3_per_atom": 12.41, "density_g_per_cm3": 11.95, "formation_energy_eV_per_atom": -0.356, "band_gap_eV": 0.0, "magnetic_order": "none"}, "notes_on_the_results": {"notes": ["Relaxed TaNi₃: space group P2_1/m, 16 atoms in the primitive cell, 12.41 Å³ per atom, 11.95 g/cm³", "Neighbours: Ta1 has 12 Ni at 2.55 to 2.65 Å [anticuboctahedron]. Ta2 has 12 Ni at 2.55 to 2.63 Å [cuboctahedron]. Ni1 has 4 Ta (2 at 2.55, 1 at 2.59 and 1 at 2.61 Å) and 8 Ni at 2.57 to 2.64 Å [cuboctahedron]. Ni2 has 4 Ta (2 at 2.55, 1 at 2.57 and 1 at 2.59 Å) and 8 Ni at 2.58 to 2.65 Å [anticuboctahedron]. Ni3 has 8 Ni at 2.55 to 2.64 Å and 4 Ta at 2.60 to 2.65 Å [cuboctahedron]. Ni4 has 8 Ni at 2.53 to 2.65 Å and 4 Ta (2 at 2.60 and 2 at 2.62 Å) [anticuboctahedron]. The shortest Ta–Ta distance is 3.60 Å.", "Formation energy: −0.356 eV per atom, from bcc Ta (space group Im-3m) and ferromagnetic fcc Ni (space group Fm-3m).", "Magnetism: no moments. No lower state with moments came from a search in r²SCAN, or from a start with high spins in B3LYP.", "r²SCAN had relaxed the crystal to 12.00 Å³ per atom.", "Band gap (B3LYP): none, so it is a metal."]}, "run_times": {"this_calculation": ["r²SCAN single point, 5 runs (16 atoms): from 8 s (75 k-points) to 42 s (168 k-points, light settings) on 4 vCPUs, summing to 2.3 min.", "r²SCAN single point, 2 runs (16 atoms, 440 k-points): 16 to 21 s each on 16 vCPUs.", "r²SCAN relaxation (16 atoms, 192 k-points, 6 steps): 18 s on 16 vCPUs (AMD EPYC).", "B3LYP single point (16 atoms, 75 k-points): 5.9 min on 16 vCPUs (AMD EPYC).", "B3LYP single point, 2 runs (16 atoms, 75 k-points, spin-polarised): 17 min each on 32 vCPUs.", "B3LYP relaxation (16 atoms, 75 k-points, 6 steps): 22 min on 16 vCPUs (Intel Xeon).", "Together these used 26 vCPU-hours."]}}